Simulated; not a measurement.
{"formula": "SnAs4Te7", "space_group": "P-3m1", "property": "dielectric response", "method": {"name": "r²SCAN perturbation theory for the field, and r²SCAN+rVV10 finite displacements for the vibrations, at 0 K", "program": "dft", "known_error": "In our tests against measurements, in r²SCAN, electronic permittivities were typically 5% off (81 crystals)."}, "notes": ["The remaining notes are on the crystal's structure and ground state.", "With spin–orbit coupling a gap in r²SCAN+rVV10 is usually too narrow, so it needn't be nearer the real one than the gap without."], "caution": "Some of these results are doubtful; see the notes after them.", "values": {"static_permittivity": null, "electronic_permittivity": null, "ionic_permittivity": null, "refractive_index": null, "principal_refractive_indices": null, "birefringence": null, "reflectance_below_the_gap": null, "electronic_polarisability_Å3_per_formula_unit": null, "static_permittivity_tensor": null, "electronic_permittivity_tensor": null, "born_charges_e": null, "infrared_active_frequencies_cm-1": null, "permittivity_that_each_adds": null, "other_optical_frequencies_cm-1": null, "highest_polar_longitudinal_frequency_cm-1": null}, "structure": {"cell": {"a": 4.117, "c": 23.395}, "sites": [["Sn", "1a", 0, 0, 0], ["As", "2d", "1/3", "2/3", 0.1635], ["As", "2d", "1/3", "2/3", 0.4225], ["Te", "1b", 0, 0, 0.5], ["Te", "2c", 0, 0, 0.229], ["Te", "2d", "1/3", "2/3", 0.6445], ["Te", "2d", "1/3", "2/3", 0.9154]], "relaxed_in": "r²SCAN+rVV10", "starting_structure": "a calculated one from the Open Quantum Materials Database"}, "ground_state": {"method": "r²SCAN+rVV10", "program": "dft", "energy_above_hull_meV_per_atom": 27, "magnetic_order": "none"}, "notes_on_the_results": {"notes": ["Those differ slightly, which adds to the error of any difference between the runs, and can by itself fail a check.", "The numbers that follow are only as calculated, and are too unsure to count as results. In r²SCAN+rVV10 the least direct gap is only 0.30 eV, just under our limit of 0.3 eV, below which the response to a field may not be converged.", "Electronic permittivity ε∞, with the ions held: 69.69 in the plane of a and b and 43.63 along c, with a mean of 61.00. Well below the gap and above the vibrations, the mean gives a refractive index of 7.810, and the birefringence is 1.743, with the lower index for a field along c. The least direct gap is only 0.30 eV in r²SCAN+rVV10, whose gaps are usually too narrow, so the electronic permittivity and the figures that grow with it may be too large. In our tests r²SCAN's ε∞ was 7% above measurement in GaAs, but 29% in Cu₂O, whose band edge has d states.", "Born charges in e, as means over directions, with their range over an element's sites: Sn +6.23, As +8.47 to +9.51, Te −7.77 to −4.43.", "The static permittivity is too unsure to count as a result. A vibration at Γ is imaginary, at 42i cm⁻¹, so in r²SCAN+rVV10 the crystal would distort, unless zero-point motion or heat holds it. The ions' response holds only at a minimum. Moving the atoms along the vibration at 42i cm⁻¹ would lower the space group to Cm or C2, or further, depending on how its components are combined. From the electrons and the real vibrations alone, the static permittivity would be 155 in the plane of a and b and 60.6 along c, with a mean of 123. That leaves out a polar vibration that came out imaginary or at zero, so a real crystal's value may be far higher for a field along that vibration's dipole.", "Optical vibrations at Γ, without the longitudinal shift, run from 42i to 198 cm⁻¹, and number 33. The lowest optical vibration's kinetic energy is 67% As and 30% Te, and the highest one's 74% As and 26% Te. With the field that a long polar wave brings, the polar vibrations reach 188 cm⁻¹ at most, so the highest frequency is still the 198 of one that isn't polar.", "By site, the lowest vibration's kinetic energy is 35% As2, 32% As1 and 13% Te4.", "Spin–orbit coupling closes the gap in r²SCAN+rVV10, so these values, which leave it out, may be far off.", "The remaining notes are on the crystal's structure and ground state.", "In r²SCAN+rVV10, a gap as narrow as this crystal's is often half the real one, or less."]}, "run_times": {"this_property": ["r²SCAN+rVV10 finite-difference Γ-point phonons with their ground state (12 atoms, 144 k-points): 75 s on 16 vCPUs (AMD EPYC).", "r²SCAN DFPT permittivity and Born charges with their ground state (12 atoms, 144 k-points, 432-point k-mesh for the field's response in a reduced basis): 8.7 min on 16 vCPUs (AMD EPYC).", "r²SCAN DFPT permittivity and Born charges with their ground state (12 atoms, 450 k-points, 1,152-point k-mesh for the density and further k-points of its own for the field's response): 4.0 min on 16 vCPUs (AMD EPYC).", "Together these used 3.7 vCPU-hours."]}}